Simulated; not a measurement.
{"formula": "BaAgIn", "space_group": "C2/m", "property": "orbital make-up of the electronic states", "method": {"name": "r²SCAN, with Löwdin's projections of the states", "program": "our DFT code", "known_error": "In our tests on 61 crystals, our DFT code and VASP agreed within 0.05 eV on a centre and 1 point on a share nine times in ten, but another choice of orbitals often changes a share by 10 to 60% of itself, and typically moves a centre by 0.1 eV, or by 0.3 for an early metal's d and 0.7 for a metal's p."}, "notes": ["Our DFT code projects the states on free atoms' orbitals, made orthogonal by Löwdin's method, and our own script averages over energy, so counts and shares are approximate.", "A shell's centre is the mean energy of the middle 80% of its filled states, over all its element's atoms, and its marks are the means around their 10% and 90% points. Its count includes its share of the bonds, so a formally empty shell has one too.", "Energies are from the Fermi level, and states are counted down to −12 eV, or −17 for Ba 5p, In 5s and In 5p. A shell may have gaps between its marks, so its centre is a mean and needn't be a level. Weight in a distant band can pull a mark far out, and the centre too.", "Densities of states are of both spins, and are converged to about 5%, except beside narrow peaks and in dips. Those at the Fermi level are averaged over about 0.1 eV, so beside a steep edge they take in its tail.", "The rest of the states lies in shells that aren't named, such as most elements' outer s, or in no orbital, as between the atoms. Most metals' empty p shells aren't projected on, so their neighbours' counts and shares take in part of that weight.", "The empty d shell of Ba is projected on for the shares, and not for the counts.", "The d shell of Ba is wide enough to take in part of the neighbours' states, so its weight at the Fermi level can be too high.", "These states are calculated without spin–orbit coupling, which would split Ba 5p and In 5p."], "values": {"filled_shells": {"Ba 5p": {"electrons_per_atom": 6.0, "centre_eV": -14.04, "lower_mark_eV": -14.3, "upper_mark_eV": -13.9}, "Ag 4d": {"electrons_per_atom": 9.9, "centre_eV": -4.74, "lower_mark_eV": -5.2, "upper_mark_eV": -4.3}, "In 5s": {"electrons_per_atom": 1.5, "centre_eV": -5.29, "lower_mark_eV": -6.8, "upper_mark_eV": -1.8}, "In 5p": {"electrons_per_atom": 2.7, "centre_eV": -1.74, "lower_mark_eV": -6.1, "upper_mark_eV": -0.3}}, "states_at_the_fermi_level_per_eV_per_atom": 0.43, "mean_states_per_eV_per_atom_in_ranges_from_the_fermi_level": {"−1.5 to 0 eV": 0.52, "−0.3 to 0 eV": 0.52, "0 to 0.3 eV": 0.6, "0 to 1.5 eV": 0.51}, "shares_at_the_fermi_level_percent": {"In 5p": 44, "Ba 5d": 37, "In 5s": 3, "Ag 4d": 2, "the rest": 14}, "states_at_the_fermi_level_per_eV_per_atom_of_its_element": {"Ba 5d": 0.48, "Ag 4d": 0.031, "In 5s": 0.038, "In 5p": 0.57}}, "structure": {"cell": {"a": 11.522, "b": 5.147, "c": 8.468, "beta": 133.17}, "sites": [["Ba", "4i", 0.0559, 0, 0.312], ["Ag", "4i", 0.3319, 0, 0.2604], ["In", "4i", 0.3317, 0, 0.8994]], "relaxed_in": "r²SCAN", "starting_structure": "a calculated one from the Alexandria database"}, "ground_state": {"method": "r²SCAN", "program": "our DFT code", "energy_above_hull_meV_per_atom": 58, "magnetic_order": "none"}, "notes_on_the_results": {"notes": ["Within 1.5 eV of the Fermi level the density of states, per eV and atom and averaged over about 0.1 eV, is highest (0.94) at the upper end of that range. Within 1.5 eV of the Fermi level it is lowest (0.21) at +1.20 eV.", "The remaining notes are on the crystal's structure and ground state.", "Another structure of this formula, one from Alexandria in space group Pnma, lies 11 meV per atom below the crystal."]}, "run_times": {"this_property": ["Our DFT code, r²SCAN single point with density of states, 2 runs (6 atoms, 8×8×8 k-mesh, 15×15×15 k-mesh for the density of states): 51 to 66 s each on 16 vCPUs (AMD EPYC).", "Of these, the runs added for the analysis of the shells (methods run: r²SCAN) used 14 vCPU-minutes.", "Of these, the runs added for the analysis of the Fermi level (methods run: r²SCAN) used 18 vCPU-minutes.", "A calculation may also rest on runs that weren't added for it."]}}